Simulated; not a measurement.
{"property": "capture of carriers at a defect's level", "host": "α-quartz SiO₂", "formula": "SiO2", "space_group": "P3_221", "defect": "P on a site of Si next to an interstitial H", "symbol": "P_Si–H_i", "level": "(+1/0)", "method": "Every value is calculated by DFT, and not measured, in our plane-wave PAW DFT code. Each is under its method's name: the screened hybrid HSE06; DD-r²SCAN, which is r²SCAN with a share of 1/ε∞ = 0.417 of unscreened exact exchange; the middle-range hybrid HISS; or plain r²SCAN, whose gap is too narrow. The cell has 144 sites, on r²SCAN's lattice, with one mean-value k-point and smooth cutoffs centred on 510 eV (HSE06 and HISS) and 540 eV (DD-r²SCAN and r²SCAN). Each charge's start came from a search of many sites, shapes and spins in r²SCAN and HSE06, on an earlier build. HSE06 relaxed those starts. To find two states that a downhill path joins, one charge's structure is then given the other charge and relaxed. Each method relaxed both states at those spins, and followed each along the line through the minima, with closed shells kept unpolarised. Lower electronic states were searched for at both minima's structures, and not at the other points. The points take a looser SCF tolerance than the default, which moved a test's energy by under 0.2 meV. Where the carrier leaves its orbital on the defect, the difference of the two curves is extended as a straight line. Levels have Kumagai and Oba's correction (Phys. Rev. B 89, 195205), and count from that method's own band edges. The ions beyond the cell are added, as a second vibration that a point charge displaces, to the relaxation energies, Huang–Rhys factors, light, barriers and cross-sections. Cross-sections follow Alkauskas, Yan and Van de Walle (Phys. Rev. B 90, 075202), on each method's anharmonic curves. All take HSE06's electron–phonon coupling with the bands within 26 meV of the edge, uncorrected for the cell's charge, and a point charge's Sommerfeld factor at HSE06's harmonic mean mass. That analysis is by our own code. There is no spin–orbit coupling, dispersion term, vibrational entropy or narrowing of the gap by vibrations.", "lab_check": {"result": "This kind missed most of the marks that were set before it was compared with measurements. Only its levels passed. The figures are HSE06's, mostly for Si, Ge and GaN, and no gate oxide or silicon nitride was checked.", "levels": "Passed in HSE06 and DD-r²SCAN, and missed in the other two. 55 of 57 were found, and missed by 0.13 eV on average (10% of the gap), and by up to 0.67. DD-r²SCAN's missed by 0.13, HISS's by 0.18 and r²SCAN's by 0.28. Differences within a host missed by 0.14 eV, which is 90% of their mean size, though those over 0.2 eV had the right sign in 93% of pairs. The only three in oxides (Ga₂O₃ and ZnO) were all about 0.4 eV too shallow (34 to 71% of their depth). HSE06's gaps of GaN and AlN are 8% too narrow, and the other hybrids' 5 to 16% too wide. Oxides' gaps may be further off.", "relaxation_energies": "Missed. 20 were too large by 0.17 eV on average (53% of the measured mean), as an offset and not a factor, and the other hybrids' were larger still. In GaN about 0.07 eV of that comes from how the measured ones are defined. Changes within a host were good to 28%, and those over 0.1 eV had the right sign in 96% of pairs. Ten phonon energies were 37% too low, largely as they leave out the ions beyond the cell.", "light": "Missed. All 16 energies were too low, by 0.45 eV on average (17%; DD-r²SCAN's missed by 12% and HISS's by 11%) and by up to 1.3 in ZnO, though changes over 0.2 eV within a host all had the right sign. Ten widths in GaN were within 11% on average, but their order was unreliable.", "cross_sections": "Missed badly. 30 of 44 got a value. The 16 that release under three times their relaxation energy were off by a median factor of 10, and by up to 10⁵. The other 14 were off by a median factor of about 6,000, and by up to 10¹⁰ or more, nearly all too low, as were all 7 at attractive centres.", "barriers": "Missed. The cross-sections' own had a value for only 11, which missed by 0.02 eV on average, or as much as their size. Of the 16 classical barriers on the curves, 8 were under 0.1 eV, and the rest were 0.12 to 2.3 eV. So a high barrier or a small cross-section here doesn't show that the real capture is slow."}, "known_error": "A random sample, of 69 levels of 25 defects, was repeated in HSE06 in a cell about twice as large, at one k-point. In gaps over 2 eV the levels moved by 0.3% of the gap on average, the relaxation energies by 1.5% of their mean and the barriers by 5% of theirs. In narrower gaps those were 1.3%, 7% and 27%, the last mostly in a few cases. Cross-sections typically moved under twofold, but at worst by over 10⁵ (in Ge). By the later, fuller set of those repeats, about one in nine distances between the minima, and one in seven Huang–Rhys factors, moved by 10% or more. Searching 26 crossings in all coordinates changed their barriers by about 20% of their mean, and lowered 5 by over 0.1 eV. In a small cell, VASP's HSE06 repeated 172 sums of the two relaxation energies to 0.3% of their mean in the wider gaps, and to 0.5% in the narrower. In one more it ended in another electronic state, and was 55% higher. A barrier that rests on an extended curve is rough. Searching 61 defects again, with three times the random moves, found a lower state at 7 of their 183 stable charges (4%).", "definitions": "Q is the mass-weighted distance along the straight line from the higher charge's minimum (x = 0) to the lower's (x = 1). A charge's relaxation energy is its energy at the other's structure above its own minimum. Its phonon energy is from the cell's curvature along Q about that minimum, and its Huang–Rhys factor counts the phonons in its relaxation. A barrier on the curves is the least classical energy at which the two states meet, with the carrier at its band's edge. Tunnelling or a crossing off the line can make a real activation energy far lower, and a repulsive centre's field adds to it. Marcus's is (released − λ)²/4λ, for the mean relaxation energy λ, where the two are within twofold. A capture is inverted if it releases more than the final charge's relaxation energy. Light's energies are vertical ones, between the level and that band's edge. They're given where they lie in the gap and both charges keep the carrier on the defect, and don't show that it glows. A width is at half height, for a Gaussian. It takes one vibration along the line for all those in the cell, and so is narrower than they would give wherever soft and stiff ones both take part. A cross-section is for direct capture by many phonons alone, into one final structure, and is the coefficient over √(3kT/m), with the density-of-states mass. It leaves out capture through excited or hydrogen-like states, other vibrations, Auger capture and light, so a real one can be far larger. The carrier is taken to be in its band, though many oxides trap holes by themselves. A host's atom between the sites, with an empty site beside it, has sometimes just swung aside by about 1 Å, with its bonds whole. A small v is a vacancy.", "notes_with_values_in_HSE06_unless_they_name_another_method": ["Some of these results are doubtful; see the notes after them."], "band_gap_eV": {"HSE06": 7.82, "DD-r²SCAN": 10.58, "HISS": 8.97, "r²SCAN": 6.61}, "level_above_valence_band_eV": {"HSE06": 2.74, "DD-r²SCAN": 4.56, "HISS": 3.49, "r²SCAN": 1.96}, "distance_between_the_minima_u½Å": {"HSE06": 3.0, "DD-r²SCAN": 3.13, "HISS": 3.15, "r²SCAN": 2.98}, "longest_move_of_an_atom_Å": {"HSE06": 0.74, "DD-r²SCAN": 0.71, "HISS": 0.74, "r²SCAN": 0.72}, "part_of_each_relaxation_energy_from_ions_beyond_the_cell_eV": 0.33, "states": [{"charge": 1, "net_spin_μB": 1, "structure_in_HSE06": "One H lies between the sites, with 1 O at 0.96 Å. One P lies between the sites, with 3 O at 1.51 to 1.55 Å. A 4-fold site of Si is empty, 2.18 Å from the H and 1.10 Å from the P. Those two atoms are 3.22 Å apart.", "relaxation_energy_eV": {"HSE06": 1.77, "DD-r²SCAN": 1.95, "HISS": 1.93, "r²SCAN": 1.66}, "phonon_energy_meV": {"HSE06": 76, "DD-r²SCAN": 75, "HISS": 75, "r²SCAN": 74}, "Huang_Rhys_factor": {"HSE06": 22.0, "DD-r²SCAN": 24.0, "HISS": 24.0, "r²SCAN": 21.0}}, {"charge": 0, "net_spin_μB": 0, "structure_in_HSE06": "One H lies between the sites, with 1 O at 0.96 Å. One P lies between the sites, with 3 O at 1.58 to 1.64 Å. A 4-fold site of Si is empty, 1.46 Å from the H and 1.40 Å from the P. Those two atoms are 2.82 Å apart.", "relaxation_energy_eV": {"HSE06": 2.05, "DD-r²SCAN": 2.17, "HISS": 2.17, "r²SCAN": 2.0}, "phonon_energy_meV": {"HSE06": 80, "DD-r²SCAN": 78, "HISS": 79, "r²SCAN": 78}, "Huang_Rhys_factor": {"HSE06": 24.0, "DD-r²SCAN": 26.0, "HISS": 26.0, "r²SCAN": 24.0}}], "electron_capture": {"reaction": "P_Si–H_i(+1) + e⁻ → P_Si–H_i(0)", "centre": "attractive", "energy_released_eV": {"HSE06": 5.09, "DD-r²SCAN": 6.02, "HISS": 5.48, "r²SCAN": 4.64}, "barrier_on_the_curves_eV": {"HSE06": "over 2.5", "DD-r²SCAN": "over 2.5", "HISS": "over 2.5"}, "Marcus's_barrier_eV": {"HSE06": 1.32, "DD-r²SCAN": 1.9, "HISS": 1.44, "r²SCAN": 1.09}, "emitted_light_eV": {"HSE06": 3.04, "DD-r²SCAN": 3.84, "HISS": 3.32, "r²SCAN": 2.65}, "its_width_at_0_K_eV": {"HSE06": 0.64, "DD-r²SCAN": 0.65, "HISS": 0.65, "r²SCAN": 0.63}, "absorbed_light_that_frees_the_carrier_eV": {"HSE06": 6.86, "DD-r²SCAN": 7.97, "HISS": 7.41, "r²SCAN": 6.3}, "doubts_on_the_cross_section": "An attractive centre often captures much faster through its hydrogen-like states.", "direct_multiphonon_cross_section_at_300_K_cm²": {"HSE06": "under 1e-24", "DD-r²SCAN": "under 1e-24", "HISS": "under 1e-24", "r²SCAN": 1.1e-23}, "in_HSE06": {"coupling_eV_per_u½Å": 0.05, "coupling_taken_at": "P_Si–H_i(0)", "Sommerfeld_factor_at_300_K": 25.0}}, "hole_capture": {"reaction": "P_Si–H_i(0) + h⁺ → P_Si–H_i(+1)", "centre": "neutral", "energy_released_eV": {"HSE06": 2.74, "DD-r²SCAN": 4.56, "HISS": 3.49, "r²SCAN": 1.96}, "barrier_on_the_curves_eV": {"DD-r²SCAN": "over 2.5", "r²SCAN": 0.05}, "Marcus's_barrier_eV": {"HSE06": 0.09, "DD-r²SCAN": 0.76, "HISS": 0.25, "r²SCAN": 0.0}, "emitted_light_eV": {"HSE06": 0.97, "DD-r²SCAN": 2.61, "HISS": 1.56, "r²SCAN": 0.31}, "its_width_at_0_K_eV": {"HSE06": 0.6, "DD-r²SCAN": 0.62, "HISS": 0.61}, "absorbed_light_that_frees_the_carrier_eV": {"HSE06": 4.78, "DD-r²SCAN": 6.74, "HISS": 5.66, "r²SCAN": 3.96}, "doubts_on_the_cross_section": "With the coupling at P_Si–H_i(0) instead, HSE06 gives 1.9e-19 cm².", "direct_multiphonon_cross_section_at_300_K_cm²": {"HSE06": 7.2e-18, "DD-r²SCAN": "under 1e-24", "HISS": 2.1e-20, "r²SCAN": 6.1e-16}, "in_HSE06": {"coupling_eV_per_u½Å": 0.0056, "coupling_taken_at": "P_Si–H_i(+1)", "Sommerfeld_factor_at_300_K": 1.0, "coefficient_at_300_K_cm³_per_s": 4.1e-11, "cross_section_cm²": {"150 K": 9.2e-18, "450 K": 7.6e-18}, "its_activation_energy_near_300_K_eV": 0.0}}, "agreement_between_methods": {"the_level_lies": {"in the gap's lower half": "HSE06, DD-r²SCAN, HISS and r²SCAN"}, "the_lower_barrier_on_the_curves_is": {"the hole's": "HSE06, HISS and r²SCAN", "neither, within 0.05 eV or both too high": "DD-r²SCAN"}, "the_electron's_capture_is": {"inverted": "HSE06, DD-r²SCAN, HISS and r²SCAN"}, "the_hole's_capture_is": {"inverted": "HSE06, DD-r²SCAN, HISS and r²SCAN"}, "range_of_λ_among_the_hybrids_as_percent_of_its_mean": 8}, "atoms_in_HSE06": {"orbital_that_takes_the_carrier": "By Löwdin's projections at x = 0.43 and one k-point, which can make like atoms differ, it has 60% on P1 (mostly p), 10% on O2 (mostly p), 10% on O3 (mostly p) and 10% on O4 (mostly p), and 0% on the half of the atoms that is furthest from the defect.", "bonds_and_near_distances_that_change_most_Å_from_+1_to_0": ["O3–P1 1.544 → 1.636", "O4–P1 1.547 → 1.636", "O2–P1 1.510 → 1.584", "O4–Si2 1.686 → 1.636", "Si3–O2 1.658 → 1.610", "Si1–O3 1.684 → 1.637"], "columns": "atom | place at x = 0, in Å from the defect's middle | move to x = 1, in Å | moments at x = 0 and 1, in μB | Bader charges likewise", "nearest_atoms": ["H1 | 1.22 1.06 0.77 | -0.49 -0.54 -0.14 | 0.00 0.00 | 0.63 0.63", "P1 | -1.08 -0.71 -0.62 | -0.20 -0.15 -0.17 | 0.56 0.00 | 3.08 2.38", "O1 | 1.39 0.13 0.61 | 0.24 0.07 -0.11 | 0.00 0.00 | -1.45 -1.46", "O2 | 0.04 -1.54 -1.18 | 0.08 0.02 0.09 | 0.10 0.00 | -1.61 -1.63", "O3 | -1.25 -0.92 0.90 | 0.02 0.07 -0.05 | 0.11 0.00 | -1.58 -1.62", "O4 | -0.86 0.79 -0.94 | -0.02 -0.07 -0.08 | 0.11 0.00 | -1.59 -1.62", "Si1 | -2.70 -0.63 1.69 | 0.08 0.02 -0.03 | 0.01 0.00 | 3.34 3.34", "Si2 | -1.74 1.68 -2.08 | 0.01 -0.05 0.00 | 0.01 0.00 | 3.35 3.34", "Si3 | 0.96 -2.69 -1.96 | -0.02 0.04 0.04 | 0.01 0.00 | 3.35 3.35"]}, "curves_in_HSE06": {"columns": "x | Q in u½Å | the cell's energy in eV above its own minimum, of P_Si–H_i(+1) | of P_Si–H_i(0). Brackets mark a point that the curve leaves out, as one charge's electrons are changing their state there or before it, and a dash one that wasn't obtained.", "points": ["-0.68 | -2.05 | 2.510 | 6.306", "-0.47 | -1.40 | 1.350 | 4.544", "-0.29 | -0.88 | 0.582 | 3.243", "-0.15 | -0.46 | 0.161 | 2.368", "0.00 | 0.00 | 0.000 | 1.714", "0.14 | 0.43 | 0.131 | 1.377", "0.29 | 0.86 | 0.449 | 1.226", "0.43 | 1.29 | 0.786 | 1.098", "0.57 | 1.72 | 0.997 | 0.851", "0.71 | 2.14 | 1.078 | 0.484", "0.86 | 2.57 | 1.169 | 0.142", "1.00 | 3.00 | 1.439 | 0.000", "1.15 | 3.44 | 1.999 | 0.165", "1.28 | 3.84 | 2.747 | 0.589", "1.44 | 4.32 | 3.827 | 1.362", "1.63 | 4.89 | (5.174) | 2.533"]}, "host_crystal": {"primitive_cell_Å": ["4.9192 0.0000 0.0000", "-2.4596 4.2602 0.0000", "0.0000 0.0000 5.4160"], "supercell_matrix": [[-2, 1, 0], [-2, -3, 0], [2, 1, 2]], "nearest_image_Å": 13, "means_over_directions_in_r²SCAN": {"optical_permittivity": 2.4, "static_permittivity": 4.5, "mean_longitudinal_optical_phonon_meV": 124}, "masses_of_one_band_and_valley_in_HSE06": {"electron": {"density_of_states": 0.49, "harmonic_mean": 0.49}, "hole": {"density_of_states": 4.2, "harmonic_mean": 3.0}}}, "notes_on_the_results": {"notes_with_values_in_HSE06_unless_they_name_another_method": ["In P_Si–H_i(+1), P has left its site.", "P_Si–H_i(+1) is never the lowest charge (a negative U), by at least 0.61 eV: +2 and 0 are equal at 3.23 eV from the valence band's edge.", "This P_Si–H_i(0) lies 0.11 eV above the lowest that was found at that charge, and so is metastable. The level between the two charges' lowest states is at 2.62 eV from the valence band's edge.", "In P_Si–H_i(0), P has left its site.", "In HSE06, DD-r²SCAN, HISS and r²SCAN an atom moves by over 0.6 Å, so one straight vibration describes the change only roughly.", "In DD-r²SCAN the bound on the hole's barrier holds only on this straight line. Two parabolas with the mean relaxation energy would cross at under half that height, so a bent path may be far lower.", "A level that involves a strongly relaxed state can depend on the cell. "]}, "run_times": ["HSE06 relaxation and search for lower electronic states in our DFT code, 4 runs (145 atoms): 17 to 27 s each on one H100.", "HSE06 in our DFT code: both charges' relaxations, the points of both curves, and the searches for lower electronic states (145 atoms): 134 s on one H100.", "HSE06 relaxation of the perfect supercell, and band edges in the primitive cell, in our DFT code (144 atoms): 15 s on one H200.", "HSE06 electron–phonon couplings with the band edges in our DFT code (145 atoms): 109 s on one H100.", "DD-r²SCAN in our DFT code: both charges' relaxations, the points of both curves, and the searches for lower electronic states (145 atoms): 221 s on one H100.", "DD-r²SCAN relaxation of the perfect supercell, and band edges in the primitive cell, in our DFT code (144 atoms): 14 s on one H200.", "HISS in our DFT code: both charges' relaxations, the points of both curves, and the searches for lower electronic states (145 atoms): 200 s on one H100.", "HISS relaxation of the perfect supercell, and band edges in the primitive cell, in our DFT code (144 atoms): 24 s on one H200.", "r²SCAN in our DFT code: both charges' relaxations, the points of both curves, and the searches for lower electronic states (145 atoms): 583 s on 32 vCPUs (AMD EPYC 9755).", "r²SCAN relaxation of the perfect supercell, and band edges in the primitive cell, in our DFT code (144 atoms): 10 s on 32 vCPUs (AMD EPYC)."]}